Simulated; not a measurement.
{"formula": "Pr4Bi3", "space_group": "I-43d", "property": "a calculation that gave no result", "of": {"calculation": "the vibrations' shifts with pressure"}, "method": {"name": "the vibrations' shifts with pressure, for the crystal as relaxed in r²SCAN+rVV10", "program": "our DFT code"}, "notes": ["The remaining notes are on the crystal's structure and ground state.", "Pr is calculated as trivalent, with its 4f electrons held in the core, so their moment and levels are left out. Its PAW file is pslibrary's, regenerated with an added f projector that was set by agreement with VASP.", "The ground state's values with spin–orbit coupling are our DFT code's without it, plus the changes that VASP finds in r²SCAN, since our DFT code can't add it with our PAW files that hold 4f electrons in the core."], "caution": "The crystal's structure or ground state is in some doubt; see the notes after the results.", "structure": {"cell": {"a": 9.72}, "sites": [["Pr", "16c", 0.0708, 0.0708, 0.0708], ["Bi", "12a", 0.375, 0, 0.25]], "relaxed_in": "r²SCAN+rVV10", "starting_structure": "a calculated one from the Materials Project"}, "ground_state": {"method": "r²SCAN+rVV10", "program": "our DFT code", "energy_above_hull_meV_per_atom": 23, "magnetic_order_without_4f_moments": "ferromagnetic"}, "notes_on_the_results": {"notes": ["The force constants of the relaxed, squeezed and stretched cells couldn't all be had. The electrons settled in another magnetic state.", "The remaining notes are on the crystal's structure and ground state.", "DFT often gives a metal weak moments, outside its 4f shells, that the real one lacks, so this one's may not be real. In the real crystal, ordered 4f spins can induce such weak moments, and set their order."]}, "run_times": {"this_calculation": ["Our DFT code, r²SCAN+rVV10 relaxation in a fixed cell, 3 runs (14 atoms, 6×6×6 k-mesh, spin-polarised): from 40 s (2 steps) to 59 s (3 steps) on 16 vCPUs (AMD EPYC), summing to 2.5 min.", "Our DFT code, r²SCAN+rVV10 finite-difference Γ-point phonons with their ground state, 2 runs (14 atoms, 6×6×6 k-mesh, spin-polarised): 24 to 25 min each on 16 vCPUs (Intel Xeon).", "Together these used 14 vCPU-hours."]}}